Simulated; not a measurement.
{"formula": "Ba4Ca3", "space_group": "I4/mmm", "property": "electric field gradients and quadrupole couplings", "method": {"name": "r²SCAN", "program": "dft", "known_error": "In our tests on 74 crystals, 83 quadrupole couplings of various elements lay typically 10% from the measured ones, and within 25% four times in five, though small ones can be far off."}, "notes": ["The gradients are for atoms at rest. Vzz is the tensor's principal value of largest size. A coupling is the size of eQVzz/h, for the isotope's tabulated quadrupole moment Q (Stone, IAEA, INDC(NDS)-0833, 2021). A site's number counts its element's sites in the structure's order."], "caution": "Some of these results are doubtful; see the notes after them.", "structure": {"cell": {"a": 4.795, "c": 34.493}, "sites": [["Ba", "4e", 0, 0, 0.2925], ["Ba", "4e", 0, 0, 0.4309], ["Ca", "2a", 0, 0, 0], ["Ca", "4e", 0, 0, 0.1384]], "relaxed_in": "r²SCAN", "starting_structure": "a calculated one from the Alexandria database"}, "values": {"sites": {"Ba1": {"Vzz_1e21_V_per_m2": 0.31, "asymmetry": 0.0, "Vzz_axis": "along c", "isotope": "137Ba", "quadrupole_coupling_size_MHz": 1.76, "highest_NQR_line_MHz": 0.879}, "Ba2": {"Vzz_1e21_V_per_m2": -0.06, "asymmetry": 0.0, "Vzz_axis": "along c", "isotope": "137Ba", "quadrupole_coupling_size_MHz": 0.335, "highest_NQR_line_MHz": 0.167}, "Ca1": {"Vzz_1e21_V_per_m2": 0.11, "asymmetry": 0.0, "isotope": "43Ca", "quadrupole_coupling_size_MHz": 0.111, "highest_NQR_line_MHz": 0.024}, "Ca2": {"Vzz_1e21_V_per_m2": 0.14, "asymmetry": 0.0, "isotope": "43Ca", "quadrupole_coupling_size_MHz": 0.142, "highest_NQR_line_MHz": 0.03}}}, "ground_state": {"method": "r²SCAN", "program": "dft", "energy_above_hull_meV_per_atom": 14, "magnetic_order": "none", "kind_of_order_is_decided_in_this_method": false}, "notes_on_the_results": {"notes": ["At Ba2, a coarser mesh of k-points changes the gradient by 12%.", "At Ca1 and Ca2, a coarser mesh of k-points may change the gradient by up to a quarter, or by 0.04 × 10²¹ V/m² where it is small.", "The remaining notes are on the crystal's structure and ground state.", "No moments are counted, by the atomic spheres and the net moment, but the run that gives the ground state's energy is spin-polarised, which the real crystal may not be. Its spin density's absolute value adds up to 0.50 μB per atom. Other results here may be for a state without spin. A rougher run with a net moment of 1 μB held in the primitive cell lay 27 meV per atom lower, so a state with moments probably lies lower."]}, "run_times": {"this_property": ["r²SCAN single point with electric field gradients (7 atoms, 1,152 k-points): 12 s on 16 vCPUs (AMD EPYC).", "r²SCAN single point with electric field gradients (7 atoms, 484 k-points): 28 s on 4 vCPUs (AMD EPYC).", "Together these used 5.1 vCPU-minutes."]}}